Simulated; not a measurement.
{"material": "amorphous SiO₂/largely crystalline HfO₂ with an oxide layer of 50% Mo and 50% Zr", "family": "dipole layers between amorphous silica and largely crystalline hafnia", "design": {"dopant": "Zr", "codopant": "Mo", "share": 50}, "added_cations_1e14_per_cm2": {"Mo": 3.63, "Zr": 3.63}, "method": "Learned potentials made this structure. NEP89 quenched the two films, and PET-MAD relaxed them, and then, with every mass set to 25 u, melted the middle of the stack at 5000 K, held it at 3200 K for 4.5 ps, cooled it to 1400 K in 9 ps and then to 100 K, and relaxed it. r²SCAN at 500 eV (PAW, Γ point, dipole correction) then relaxed it for up to 12 steps, towards 0.12 eV/Å. Atoms tagged 0 stayed where the potentials put them, and those tagged 2 moved as one body. The undoped stacks' and crystalline oxides' values were calculated beforehand in the DFT code, with the same PAW files. A threshold shift is the vacuum step of a blank, which is the same stack with a layer of HfO₂, less this stack's.", "check_against_measurements": "This method missed its check: for six elements, differences between mean shifts were 0.32 V off, where 0.25 was allowed and predicting no change gives 0.44. That supports a large change's direction, and not its size. The other quantities are unchecked. No measured shift was compared for Mo. No measured shift was compared for Zr.", "limits": "There is no silicon channel, gate metal or fixed charge, and the layer was put at the interface by hand. The potentials have no explicit long-range electrostatics. PET-MAD's energies favour large dipoles more than r²SCAN's do, so it probably exaggerates differences between layers. The slab's free faces can set its gap. The melt's height is fixed by an assumed volume for each oxide, which the added thickness mostly repeats.", "note": "This is one small glass. Its step scatters from glass to glass by 0.6 to 1.2 V, depending on the layer, so only the mean of many is a prediction. A state's shares are as the DFT code divides it among the atoms, and another division would give other shares.", "zero_of_the_shifts": "The blank only adds HfO₂ to HfO₂, which should shift nothing, yet its vacuum step lies 0.26 ± 0.05 V from that of the stack with no layer, for an unknown cause. So the zero of these shifts is unsure by about that much, and those from the blank were mostly more negative than the measured ones. This layer's mean shift is negative from the blank and positive from the stack with no layer, so the calculation doesn't show which way it moves a threshold.", "threshold_shift_of_all_cells_V": {"mean": -0.153, "standard_error": 0.071, "cells": 123, "mean_from_the_stack_with_no_layer": 0.115}, "r2SCAN": {"vacuum_step_hafnia_less_silica_eV": -1.078, "slab_gap_eV": 2.386, "highest_filled_state_shares": {"O": 0.95, "Si": 0.0, "Hf": 0.05, "Mo": 0.0, "Zr": 0.0}, "lowest_empty_state_shares": {"O": 0.4, "Si": 0.02, "Hf": 0.01, "Mo": 0.55, "Zr": 0.02}, "threshold_shift_V": -0.925, "largest_force_left_eV_per_angstrom": 0.119, "dopants": {"Mo": {"effective_coordination_number": 3.7, "oxygen_bond_angstrom": 1.765, "share_of_its_oxygens_on_Si": 0.2, "share_of_its_oxygens_on_Hf": 0.27}, "Zr": {"effective_coordination_number": 4.62, "oxygen_bond_angstrom": 2.036, "share_of_its_oxygens_on_Si": 0.37, "share_of_its_oxygens_on_Hf": 0.37}}, "Si_O_Si_bridges": 40, "oxygens_on_one_Si": 16, "O_O_bonds": 0}, "structure_from_the_learned_potentials": {"cell_angstrom": [10.5, 10.5, 31.0], "elements": "O O Si O Si Si Si O O O O Si O O O O O O O Si O Si O Si O Si Si O O Si O Si O O O O O Si O O Si O Si Si O O Si O O O O Si Si O O O Si O Si O O O O O O O O Si O Si Si O Hf O O Hf O Hf O O Hf O Hf O O O O O Hf Hf O O Hf O O O O Hf O O Hf O O O O O O O Hf Hf O O O O Hf O Hf O Hf Hf O O Hf Hf Hf O O Hf O O Hf O Hf O O O O Hf O Hf O O O O O O O O O Mo O Zr Zr O Zr O O O O O O O O O O Mo Mo Mo Zr O O O", "tags": "0111000110110110100101010110110110111100010001011111101100011000100111012211111112222121122112112121121111221221212222211222112122222111221121211111111111111111111111111111", "positions_angstrom": [[1.367, 3.552, 9.41], [0.958, 5.196, 11.498], [6.886, 4.863, 9.942], [6.853, 4.991, 13.291], [2.68, 0.043, 7.615], [1.785, 3.06, 7.914], [7.221, 2.867, 6.299], [8.892, 10.373, 15.125], [8.901, 9.189, 11.372], [1.906, 1.447, 7.847], [6.308, 9.985, 11.704], [10.288, 9.977, 15.867], [5.672, 4.278, 9.002], [6.314, 7.484, 13.173], [5.575, 3.482, 19.568], [3.459, 10.0, 8.961], [7.748, 8.732, 17.532], [0.466, 3.497, 6.989], [2.461, 7.602, 8.941], [6.8, 9.877, 16.788], [6.526, 1.433, 5.898], [0.67, 6.398, 12.543], [8.234, 2.994, 7.651], [7.69, 10.163, 10.858], [9.153, 5.465, 6.921], [5.78, 6.062, 12.539], [5.266, 8.935, 19.003], [6.089, 9.77, 7.132], [8.257, 1.16, 10.774], [4.712, 9.774, 11.951], [8.081, 5.749, 9.24], [0.034, 9.226, 11.278], [2.363, 1.284, 13.553], [5.876, 3.805, 6.512], [3.73, 8.949, 19.568], [0.691, 7.849, 11.859], [6.114, 5.878, 10.983], [1.025, 3.645, 10.978], [10.291, 7.312, 8.234], [7.688, 7.738, 7.709], [4.943, 3.433, 7.823], [4.518, 9.309, 13.497], [8.811, 6.591, 8.042], [9.366, 3.856, 6.769], [3.839, 0.305, 6.467], [3.99, 8.58, 11.091], [5.399, 0.698, 6.864], [2.354, 2.931, 11.595], [10.098, 2.971, 11.351], [8.036, 2.339, 13.055], [1.59, 6.272, 13.856], [0.876, 0.665, 13.632], [8.508, 2.561, 11.538], [5.242, 8.067, 8.922], [7.613, 3.705, 10.794], [10.398, 1.817, 14.176], [3.756, 8.474, 9.493], [8.5, 3.417, 5.379], [6.584, 8.789, 8.299], [3.942, 0.654, 11.574], [9.561, 6.312, 13.033], [1.533, 9.385, 7.319], [3.312, 3.668, 7.612], [7.314, 9.8, 9.348], [3.593, 3.987, 15.332], [0.505, 9.265, 9.711], [5.182, 1.82, 8.054], [5.506, 8.342, 14.354], [6.33, 4.682, 17.267], [3.267, 1.876, 12.383], [1.046, 8.33, 8.497], [0.547, 10.498, 12.154], [8.354, 9.606, 24.086], [4.856, 0.542, 25.613], [6.75, 6.08, 19.947], [3.149, 8.023, 21.477], [10.329, 6.474, 19.898], [6.496, 2.669, 21.351], [8.307, 9.287, 21.985], [5.485, 9.945, 17.787], [10.229, 8.014, 21.496], [10.102, 5.474, 23.805], [1.35, 4.355, 24.09], [3.104, 0.218, 23.802], [3.102, 5.466, 23.795], [3.121, 6.46, 19.928], [10.104, 0.224, 23.794], [1.374, 1.617, 21.666], [3.178, 0.8, 21.708], [6.604, 6.942, 25.187], [1.352, 0.54, 25.615], [10.274, 8.449, 16.393], [6.834, 2.73, 17.913], [1.35, 2.983, 25.564], [1.1, 4.226, 22.012], [3.071, 4.069, 19.689], [4.849, 2.984, 25.568], [8.224, 0.133, 20.377], [3.102, 2.94, 23.608], [6.495, 9.022, 20.074], [6.84, 7.69, 21.589], [8.351, 5.794, 25.621], [5.167, 4.319, 21.944], [3.365, 1.177, 19.589], [0.09, 3.85, 19.728], [8.624, 6.21, 18.099], [10.103, 8.197, 23.608], [6.603, 8.195, 23.604], [8.657, 5.201, 20.08], [10.104, 6.944, 25.192], [4.853, 5.793, 25.61], [5.114, 7.421, 18.274], [10.104, 2.948, 23.607], [8.403, 4.095, 21.79], [3.104, 6.939, 25.183], [3.103, 8.192, 23.599], [10.105, 1.691, 25.188], [6.605, 0.223, 23.796], [6.604, 1.689, 25.192], [4.871, 5.295, 20.307], [9.819, 1.271, 19.778], [8.354, 0.541, 25.614], [1.353, 9.606, 24.086], [3.104, 1.689, 25.192], [10.208, 2.607, 21.498], [1.42, 6.885, 21.784], [8.353, 8.236, 25.56], [1.442, 5.303, 20.449], [4.852, 8.234, 25.557], [8.355, 2.982, 25.562], [4.853, 4.351, 24.089], [6.604, 5.47, 23.798], [8.354, 4.358, 24.092], [4.659, 2.528, 17.372], [1.837, 2.636, 17.765], [1.313, 7.994, 18.572], [1.356, 8.234, 25.558], [4.855, 9.605, 24.086], [8.201, 3.512, 19.122], [8.536, 1.836, 14.944], [1.355, 5.793, 25.616], [9.561, 9.058, 19.824], [6.598, 2.944, 23.611], [1.561, 9.423, 21.872], [3.087, 8.944, 16.794], [6.489, 2.859, 15.25], [6.394, 9.24, 15.344], [10.491, 0.54, 17.105], [6.846, 1.319, 19.577], [2.933, 7.724, 17.928], [4.949, 6.973, 21.633], [9.689, 7.928, 18.17], [10.203, 2.285, 18.122], [7.208, 0.932, 16.743], [3.301, 5.891, 14.796], [4.908, 1.669, 21.801], [4.306, 5.723, 13.033], [9.1, 4.229, 14.789], [0.96, 9.99, 14.741], [4.396, 9.601, 21.996], [8.294, 1.528, 21.788], [4.356, 1.038, 15.343], [8.59, 6.762, 21.637], [2.823, 6.239, 16.912], [4.538, 2.656, 13.095], [3.385, 2.621, 18.609], [4.768, 2.607, 14.934], [8.331, 5.584, 14.15], [6.786, 6.492, 17.359], [8.821, 2.777, 16.806], [4.792, 7.204, 15.273], [7.8, 6.603, 15.478]]}, "structure_after_r2SCAN": {"cell_angstrom": [10.5, 10.5, 31.0], "elements": "O O Si O Si Si Si O O O O Si O O O O O O O Si O Si O Si O Si Si O O Si O Si O O O O O Si O O Si O Si Si O O Si O O O O Si Si O O O Si O Si O O O O O O O O Si O Si Si O Hf O O Hf O Hf O O Hf O Hf O O O O O Hf Hf O O Hf O O O O Hf O O Hf O O O O O O O Hf Hf O O O O Hf O Hf O Hf Hf O O Hf Hf Hf O O Hf O O Hf O Hf O O O O Hf O Hf O O O O O O O O O Mo O Zr Zr O Zr O O O O O O O O O O Mo Mo Mo Zr O O O", "tags": "0111000110110110100101010110110110111100010001011111101100011000100111012211111112222121122112112121121111221221212222211222112122222111221121211111111111111111111111111111", "positions_angstrom": [[1.367, 3.552, 9.41], [0.999, 5.129, 11.519], [6.914, 4.824, 9.938], [6.911, 4.866, 13.29], [2.68, 0.043, 7.615], [1.785, 3.06, 7.914], [7.221, 2.867, 6.299], [8.93, 10.221, 15.047], [8.913, 9.117, 11.361], [1.906, 1.447, 7.847], [6.344, 9.896, 11.732], [10.297, 9.79, 15.825], [5.672, 4.278, 9.002], [6.353, 7.36, 13.197], [5.558, 3.212, 19.533], [3.459, 10.0, 8.961], [7.791, 8.581, 17.546], [0.466, 3.497, 6.989], [2.461, 7.602, 8.941], [6.828, 9.7, 16.803], [6.526, 1.433, 5.898], [0.697, 6.338, 12.549], [8.234, 2.994, 7.651], [7.709, 10.105, 10.868], [9.153, 5.465, 6.921], [5.832, 5.939, 12.566], [5.288, 8.729, 18.989], [6.089, 9.77, 7.132], [8.283, 1.098, 10.795], [4.746, 9.694, 11.976], [8.081, 5.749, 9.24], [0.044, 9.164, 11.279], [2.389, 1.202, 13.562], [5.876, 3.805, 6.512], [3.752, 8.727, 19.551], [0.7, 7.773, 11.826], [6.155, 5.809, 11.004], [1.054, 3.588, 10.987], [10.291, 7.312, 8.234], [7.688, 7.738, 7.709], [4.943, 3.433, 7.823], [4.556, 9.186, 13.506], [8.811, 6.591, 8.042], [9.366, 3.856, 6.769], [3.839, 0.305, 6.467], [3.99, 8.542, 11.088], [5.399, 0.698, 6.864], [2.371, 2.834, 11.581], [10.128, 2.916, 11.354], [8.085, 2.298, 13.053], [1.632, 6.222, 13.85], [0.916, 0.554, 13.649], [8.541, 2.509, 11.53], [5.242, 8.067, 8.922], [7.656, 3.645, 10.752], [10.442, 1.706, 14.207], [3.756, 8.474, 9.493], [8.5, 3.417, 5.379], [6.584, 8.789, 8.299], [3.991, 0.583, 11.604], [9.6, 6.226, 13.049], [1.533, 9.385, 7.319], [3.312, 3.668, 7.612], [7.314, 9.8, 9.348], [3.625, 3.861, 15.348], [0.505, 9.265, 9.711], [5.182, 1.82, 8.054], [5.532, 8.208, 14.365], [6.349, 4.485, 17.264], [3.293, 1.803, 12.395], [1.046, 8.33, 8.497], [0.567, 10.416, 12.168], [8.37, 9.307, 24.059], [4.872, 0.243, 25.587], [6.761, 5.827, 19.935], [3.166, 7.761, 21.454], [10.367, 6.241, 19.865], [6.542, 2.422, 21.337], [8.32, 9.0, 21.958], [5.509, 9.765, 17.792], [10.263, 7.755, 21.472], [10.117, 5.175, 23.778], [1.365, 4.056, 24.063], [3.12, -0.081, 23.775], [3.118, 5.166, 23.769], [3.139, 6.229, 19.881], [10.12, -0.076, 23.767], [1.389, 1.339, 21.604], [3.224, 0.575, 21.718], [6.619, 6.642, 25.16], [1.367, 0.241, 25.588], [10.276, 8.252, 16.334], [6.85, 2.505, 17.9], [1.365, 2.683, 25.538], [1.101, 3.956, 21.976], [3.094, 3.821, 19.695], [4.864, 2.685, 25.542], [8.237, -0.123, 20.355], [3.117, 2.641, 23.581], [6.511, 8.78, 20.066], [6.863, 7.417, 21.562], [8.366, 5.495, 25.594], [5.2, 4.058, 21.914], [3.462, 0.943, 19.588], [0.109, 3.615, 19.694], [8.636, 6.032, 18.094], [10.118, 7.898, 23.581], [6.618, 7.896, 23.577], [8.683, 4.977, 20.053], [10.119, 6.645, 25.166], [4.869, 5.493, 25.583], [5.146, 7.236, 18.241], [10.12, 2.648, 23.58], [8.396, 3.818, 21.75], [3.12, 6.64, 25.156], [3.119, 7.892, 23.572], [10.12, 1.391, 25.161], [6.62, -0.076, 23.77], [6.62, 1.389, 25.165], [4.883, 5.041, 20.294], [9.809, 1.048, 19.742], [8.37, 0.241, 25.587], [1.369, 9.306, 24.059], [3.119, 1.39, 25.166], [10.231, 2.339, 21.468], [1.445, 6.603, 21.765], [8.368, 7.937, 25.533], [1.46, 5.046, 20.425], [4.868, 7.934, 25.531], [8.371, 2.683, 25.535], [4.868, 4.052, 24.062], [6.62, 5.171, 23.771], [8.369, 4.058, 24.065], [4.691, 2.321, 17.315], [1.888, 2.371, 17.797], [1.326, 7.83, 18.552], [1.371, 7.935, 25.532], [4.87, 9.306, 24.059], [8.21, 3.296, 19.093], [8.569, 1.689, 14.927], [1.371, 5.494, 25.589], [9.598, 8.829, 19.81], [6.614, 2.644, 23.584], [1.55, 9.132, 21.858], [3.133, 8.763, 16.8], [6.515, 2.692, 15.223], [6.432, 9.085, 15.352], [10.484, 0.313, 17.097], [6.89, 1.084, 19.54], [2.951, 7.539, 17.927], [4.956, 6.712, 21.616], [9.735, 7.735, 18.137], [10.23, 2.062, 18.109], [7.246, 0.748, 16.732], [3.325, 5.76, 14.8], [4.963, 1.409, 21.794], [4.357, 5.59, 13.053], [9.18, 4.124, 14.806], [1.001, 9.856, 14.731], [4.397, 9.344, 21.966], [8.314, 1.238, 21.783], [4.398, 0.861, 15.28], [8.616, 6.488, 21.619], [2.846, 6.065, 16.902], [4.549, 2.588, 13.116], [3.453, 2.381, 18.611], [4.786, 2.459, 14.959], [8.386, 5.458, 14.159], [6.805, 6.286, 17.351], [8.87, 2.6, 16.774], [4.812, 7.067, 15.275], [7.83, 6.46, 15.491]]}, "run_times": ["melt and quench of 2 cells with the learned potential PET-MAD, 64 runs (172 atoms): 2,144 to 6,633 s each on 4 vCPUs (AMD EPYC, Intel Xeon).", "r²SCAN relaxation, 127 runs (172 atoms): 118 to 975 s each on 16 vCPUs (AMD EPYC, Intel Xeon).", "HSE06 single point, 4 runs (172 atoms): 532 to 841 s each on 16 vCPUs (AMD EPYC)."]}